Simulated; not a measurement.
{"formula": "K6Po2O", "space_group": "P-3m1", "property": "orbital make-up of the electronic states", "method": {"name": "r²SCAN+rVV10, with Löwdin's projections of the states", "program": "our DFT code", "known_error": "In our tests on 61 crystals, our DFT code and VASP agreed within 0.05 eV on a centre and 1 point on a share nine times in ten, but another choice of orbitals often changes a share by 10 to 60% of itself, and typically moves a centre by 0.1 eV, or by 0.3 for an early metal's d and 0.7 for a metal's p."}, "notes": ["Our DFT code projects the states on free atoms' orbitals, made orthogonal by Löwdin's method, and our own script averages over energy, so counts and shares are approximate.", "A shell's centre is the mean energy of the middle 80% of its filled states, over all its element's atoms, and its marks are the means around their 10% and 90% points. Its count includes its share of the bonds, so a formally empty shell has one too.", "What a shell has below the lowest energy that is counted, as in the 2s bands of N, O and F, is left out, so its count can be short.", "Energies are from the valence-band top, and states are counted down to −12 eV, or −17 for K 3p. A shell may have gaps between its marks, so its centre is a mean and needn't be a level. Weight in a distant band can pull a mark far out, and the centre too.", "The shares of the highest filled and the lowest empty state are means over any states that are degenerate with them. Those within 0.3 eV can differ, since a flatter band nearby can outweigh that state.", "These states are calculated without spin–orbit coupling, which would split Po 6p.", "The remaining notes are on the crystal's structure and ground state.", "Nearly all the compounds of Po from which the hull is built are copies of like elements' compounds, so a missing competing phase is likelier than usual.", "Without spin–orbit coupling, the gap in r²SCAN+rVV10 of a compound of Pb, Bi or Po can be far wider than the real one, as it is in PbTe and Bi₂Te₃.", "With spin–orbit coupling a gap in r²SCAN+rVV10 is usually too narrow, so it needn't be nearer the real one than the gap without."], "caution": "Some of these results are doubtful; see the notes after them.", "values": {"filled_shells": {"K 3p": {"electrons_per_atom": 6.0, "centre_eV": -13.8, "lower_mark_eV": -14.0, "upper_mark_eV": -13.5}, "Po 6p": {"electrons_per_atom": 5.3, "centre_eV": -0.75, "lower_mark_eV": -1.3, "upper_mark_eV": -0.3}, "O 2p": {"electrons_per_atom": 5.4, "centre_eV": -0.23, "lower_mark_eV": -0.6, "upper_mark_eV": -0.1}}, "shares_within_0.3_eV_of_the_valence_band_top_percent": {"O 2p": 75, "Po 6p": 18, "the rest": 7}, "shares_within_0.3_eV_of_the_conduction_band_bottom_percent": {"Po 6p": 6, "O 2p": 1, "the rest": 93}, "shares_of_the_highest_filled_state_percent": {"O 2p": 58, "Po 6p": 38, "the rest": 4}, "shares_of_the_lowest_empty_state_percent": {"the rest": 100}}, "structure": {"cell": {"a": 7.6, "c": 6.025}, "sites": [["K", "6i", 0.1686, 0.8314, 0.2208], ["Po", "2d", "1/3", "2/3", 0.729], ["O", "1a", 0, 0, 0]], "relaxed_in": "r²SCAN+rVV10", "starting_structure": "a guess, made by putting other elements into another crystal's structure, with its cell estimated from like compounds, by learned potentials and a fit to DFT's volumes"}, "ground_state": {"method": "r²SCAN+rVV10", "program": "our DFT code", "energy_above_hull_meV_per_atom": 0, "magnetic_order": "none"}, "notes_on_the_results": {"notes": ["The highest energy at which K 3p holds most of the states is −13.13 eV, and the next band begins 1.85 eV above that.", "The rest of the states lies in shells that aren't named, such as most elements' outer s, or in no orbital, as between the atoms. At the conduction-band bottom it is so large that the named shells are a poor description. Most metals' empty p shells aren't projected on, so their neighbours' counts and shares take in part of that weight."]}, "run_times": {"this_property": ["Our DFT code, r²SCAN+rVV10 single point with density of states (9 atoms, 4×4×4 k-mesh, 9×9×9 k-mesh for the density of states): 25 s on 16 vCPUs (Intel Xeon)."]}}